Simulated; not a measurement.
{"formula": "SrCaF4", "space_group": "R-3m", "property": "Seebeck coefficient against doping and temperature", "of": {"carriers": "holes"}, "method": {"name": "Boltzmann equation at a constant relaxation time, on HSE06's bands with spin–orbit coupling, as our own script fitted them to its levels and r²SCAN's", "program": "The DFT code and BoltzTraP2 26.3.1", "known_error": "In our only tests with gaps over 1 eV in r²SCAN, on three oxides and TiCoSb, whose gaps reach 2.2 eV, it fell short of all 14 measured coefficients, typically by a third."}, "notes": ["BoltzTraP2 interpolated the bands from 129 k-points that symmetry leaves distinct, and misses further points near the edges by about 1 meV.", "Each mass is that of one parabolic band with as many holes and the same conductivity or Seebeck coefficient.", "The values without an axis are for grains of all orientations side by side.", "While one sign of carrier conducts, the coefficient depends on how the relaxation time changes with energy, and not on its length. The second set of values has scattering in proportion to the density of states, which in doped crystals missed measurements by more, nearly always falling short, and sometimes had the wrong sign.", "Doping only moves the Fermi level in the static crystal's bands, which is crude at 10²¹ per cm³. Phonon drag and polarons are left out, and whether the crystal can be so doped or so heated isn't calculated.", "The remaining notes are on the crystal's structure and ground state.", "The gap of a halide in r²SCAN is typically 25 to 35% too narrow, by our tests."], "caution": "Some of these results are doubtful; see the notes after them.", "values": {"net_doping_per_cm3": [1e+18, 1e+19, 1e+20, 1e+21], "seebeck_coefficient_microvolt_per_K": {"300 K": [760, 562, 364, 175], "600 K": [840, 642, 443, 247], "900 K": [884, 686, 487, 290]}, "seebeck_coefficient_with_scattering_by_density_of_states_microvolt_per_K": {"300 K": [699, 501, 304, 118], "600 K": [788, 589, 391, 195], "900 K": [844, 646, 448, 251]}, "seebeck_coefficient_by_axis_microvolt_per_K": {"a": {"300 K": [760, 562, 365, 175], "600 K": [839, 640, 442, 246], "900 K": [881, 683, 485, 287]}, "c": {"300 K": [759, 561, 364, 175], "600 K": [843, 644, 446, 250], "900 K": [889, 691, 492, 295]}}, "conductivity_over_relaxation_time_1e18_per_ohm_m_s": {"300 K": [0.0083, 0.083, 0.82, 7.6], "600 K": [0.0046, 0.046, 0.46, 4.3], "900 K": [0.0028, 0.028, 0.28, 2.7]}, "conductivity_over_relaxation_time_by_axis_1e18_per_ohm_m_s": {"a": {"300 K": [0.0086, 0.086, 0.85, 7.8], "600 K": [0.0047, 0.047, 0.47, 4.4], "900 K": [0.0029, 0.029, 0.29, 2.7]}, "c": {"300 K": [0.0079, 0.078, 0.78, 7.1], "600 K": [0.0044, 0.044, 0.43, 4.1], "900 K": [0.0027, 0.027, 0.27, 2.6]}}, "fermi_level_below_the_valence_band_top_eV": {"300 K": [-0.17, -0.11, -0.05, 0.02], "600 K": [-0.41, -0.29, -0.17, -0.05], "900 K": [-0.67, -0.49, -0.31, -0.13]}, "conductivity_mass_in_electron_masses": {"300 K": [3.4, 3.4, 3.4, 3.7], "600 K": [6.1, 6.1, 6.2, 6.6], "900 K": [10, 10, 10, 11]}, "seebeck_mass_in_electron_masses": {"300 K": [7.9, 7.9, 7.9, 7.7], "600 K": [7.3, 7.3, 7.3, 7.1], "900 K": [6.8, 6.9, 6.8, 6.7]}, "highest_power_factor_over_relaxation_time_1e10_W_per_m_K2_s": {"300 K": 23, "600 K": 26, "900 K": 22}, "doping_at_that_power_factor_per_cm3": {"300 K": 1e+21, "600 K": 1e+21, "900 K": 1e+21}, "seebeck_coefficient_at_that_power_factor_microvolt_per_K": {"300 K": 175, "600 K": 247, "900 K": 290}, "gap_of_these_bands_eV": 9.04}, "structure": {"cell": {"a": 3.979, "c": 19.408}, "sites": [["Sr", "3a", 0, 0, 0], ["Ca", "3b", 0, 0, 0.5], ["F", "6c", 0, 0, 0.1292], ["F", "6c", 0, 0, 0.3794]], "relaxed_in": "r²SCAN", "starting_structure": "a calculated one from the Alexandria database"}, "ground_state": {"method": "r²SCAN", "program": "dft", "energy_above_hull_meV_per_atom": 15, "magnetic_order": "none"}, "notes_on_the_results": {"notes": ["The bands are r²SCAN's, corrected by a fit to HSE06's own levels at 58 k-points. Near the edges the fit misses a point that is left out of it by about 1 meV, on average.", "The bands have a gap of 9.04 eV, against a gap of 7.62 eV in r²SCAN with spin–orbit coupling.", "Within 0.3 eV of their top, the valence bands have maxima at the zone-boundary point k = (0, 0.5, 1) (3 valleys), at a point near k = (0.24, 0, 1.1) (one valley, 0.13 eV lower), at a point near k = (0.32, 0.32, 0.25) (2 valleys, 0.16 eV lower), at Γ (one valley, 0.20 eV lower) and further off at other points. Here k is in the reciprocal axes of the conventional cell. Valleys with a barrier of under 15 meV between them count as one.", "The highest power factor is sought among the dopings of 10¹⁷ to 10²¹ per cm³ that give the coefficient the carriers' own sign, and leave the Fermi level within 0.5 eV of the gap. At 300, 600 and 900 K it is still rising at one of those limits."]}, "run_times": {"this_property": ["r²SCAN+SOC single point with band energies, 2 runs (6 atoms, 108 k-points): 5 s (bands at 95 k-points) and 8 s (bands at 58 k-points) on 16 vCPUs.", "r²SCAN+SOC single point with band energies, 2 runs (6 atoms, 108 k-points): 9 s (bands at 16 k-points) and 10 s (bands at 10 k-points) on 4 vCPUs (Intel Xeon).", "Gaussian-process model of a hybrid's correction to the bands, 3 runs: 1 to 2 s each on 4 vCPUs (Intel Xeon), summing to 4 s.", "HSE06+SOC single point with band energies, 2 runs (6 atoms, 64 k-points, light settings): 55 s (bands at 20 k-points) and 71 s (bands at 28 k-points) on 16 vCPUs (Intel Xeon).", "BoltzTraP2, band interpolation and Boltzmann transport (6 atoms, 8 bands, 129 irreducible k-points): 7 s on 4 vCPUs (Intel Xeon).", "BoltzTraP2, band interpolation and search for valleys (6 atoms, 8 bands, 129 irreducible k-points): 4 s on 4 vCPUs (Intel Xeon).", "Together these used 39 vCPU-minutes."]}}